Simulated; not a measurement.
{"formula": "WB", "space_group": "I4_1/amd", "property": "the thermal expansion, the Grüneisen parameter, and the volume and bulk modulus when warm", "method": {"name": "quasi-harmonic phonons, starting from the crystal as relaxed in r²SCAN", "program": "The DFT code; the learned potential PET-OMAD; the learned potential PET-MAD; the learned potential PET-OMat", "settings": {"functional": "r2SCAN", "axes": false}, "run_in": "r²SCAN", "by_quantity": ["bulk modulus: r²SCAN, Reuss's bound at 300 K", "Grüneisen parameter: r²SCAN, quasi-harmonic to first order, at 300 K", "heat capacity: r²SCAN, quasi-harmonic to first order, at constant pressure, with the electrons' part, if any, at 300 K", "linear thermal expansion: r²SCAN, quasi-harmonic to first order, at 300 K; a mean over directions", "mean linear thermal expansion: r²SCAN, quasi-harmonic to first order; a mean over directions"], "in_general": "Phonons at a few wavevectors are calculated with the crystal pulled and pushed, after relaxing it in the chosen functional. Grüneisen's relation gives the expansion, at the volume of 0 K. Further anharmonicity and magnetic disorder are left out. For 50 simple crystals at 300 K, PBEsol and r²SCAN were typically 5–10% off measurement, and one time in ten a quarter off (Adachi, 2009; Corruccini and Gniewek, 1961; others). The DFT code gives the forces and stresses. Our own scripts take the compliance and the phonons by finite differences, and sum over the modes. Learned potentials, on structures that they relaxed, usually guide the choice of wavevectors and swelling.", "caveats": ["Learned potentials only chose its wavevectors and screened its stability.", "This first-order formula was chosen here over the full quasi-harmonic one because it matched measured expansions better, and this crystal may have been among those compared."]}, "structure": {"origin_choice": 2, "cell": {"a": 3.129, "c": 16.891}, "sites": [["W", "8e", 0, 0.25, 0.0719], ["B", "8e", 0, 0.25, 0.2188]], "relaxed_in": "r²SCAN", "starting_structure": "a measured one from the Crystallography Open Database"}, "values": {"mean_linear_thermal_expansion_at_300_K_by_r²SCAN_in_10⁻⁶/K": 5.4, "mean_linear_thermal_expansion_from_300_to_1000_K_by_r²SCAN_in_10⁻⁶/K": 6.5, "mean_Grüneisen_parameter_at_300_K_by_r²SCAN": 1.88, "thermal_pressure_coefficient_at_300_K_by_r²SCAN_in_MPa/K": 5.71, "Reuss_bulk_modulus_at_300_K_by_r²SCAN_in_GPa": "350.0 (and 360.0 at 0 K without vibrations)", "heat_capacity_at_constant_pressure_at_300_K_by_r²SCAN_in_J/(K·mol_of_atoms)": 19.1, "volume_at_300_K_with_vibrations_by_r²SCAN_in_Å³_per_atom": "10.42 (and 10.34 without them)", "mean_linear_thermal_expansion_at_300_K_in_the_full_quasi-harmonic_approximation_by_r²SCAN_in_10⁻⁶/K": 5.5, "share_of_the_positive_part_of_the_expansion_at_300_K_that_modes_with_a_negative_Grüneisen_parameter_cancel_by_r²SCAN_in_%": 0}, "notes_on_the_results": {"notes": ["Thermal expansion, quasi-harmonic to first order, in the DFT code with r²SCAN. The phonons are frozen waves at 2 special wavevectors, in supercells of up to 32 atoms, with the crystal pulled and pushed by up to 0.8%. The wavevectors were chosen by the learned potentials PET-OMAD and PET-MAD, which give 6.7 and 6.3 × 10⁻⁶/K for the mean coefficient, on structures that the potentials relaxed and DFT didn't. In our tests such a set typically missed a denser one's mean coefficient by 1%, and one time in ten by 4%.", "At 300 K the mean linear coefficient is 5.4 × 10⁻⁶/K. The mean coefficient is 2.6 at 100 K, 4.3 at 200 K, 6.0 at 400 K, 6.3 at 500 K, 6.7 at 700 K, 6.9 at 1000 K and 7.0 at 1300 K, and averages 6.5 from 300 to 1000 K. The modes and the stiffness are kept as at 0 K, so a real crystal's coefficient usually rises further when hot.", "At 300 K the coefficient is the mean Grüneisen parameter, 1.88, times the heat capacity, 3.03 J/(K cm³), over three times the bulk modulus, 353.5 GPa by Reuss's bound, all at the volume that zero-point motion gives at 0 K. The first two multiply to the thermal pressure coefficient, by which the pressure rises at fixed volume: 5.71 MPa/K. The full quasi-harmonic approximation, which lets the crystal soften as it swells and here, as a simplification, takes each frequency as a straight line in the strain, gives 5.5 × 10⁻⁶/K, which is no surer.", "The lower half of the modes, at 155 cm⁻¹ on average and with 99% of their kinetic energy on W, have a Grüneisen parameter of 1.99, and add 3.6 × 10⁻⁶/K to the mean coefficient. For the upper half (576 cm⁻¹, 99% on B) those are 1.72 and 1.8. In our test, a finer set of wavevectors typically moved such a parameter by under 0.1, but by up to 0.4, and a frequency by up to 6%. No mode at these wavevectors has a negative Grüneisen parameter.", "Zero-point motion changes the static crystal's volume by +0.52%, and warming to 300 K by a further +0.29%, which makes 10.42 Å³ per atom. That takes the bulk modulus from the static crystal's 360.0 GPa to 350.0. The heat capacity at 300 K is 19.0 J/(K·mol of atoms) at constant volume, and 19.1 at constant pressure. Of each, 0.2 is the electrons'.", "The calculated modes' frequencies follow, in cm⁻¹ at the volume of 0 K, with each one's Grüneisen parameter under an even pressure in brackets. At q = (1/4, 0, 1/4), which stands for 50.0% of the zone: 97 (1.67), 100 (1.86), 121 (1.81), 133 (1.96), 138 (1.89), 142 (1.76), 146 (1.99), 172 (2.40), 173 (1.96), 179 (1.92), 198 (2.01), 206 (1.83), 469 (1.89), 480 (1.76), 484 (1.85), 525 (1.70), 543 (1.90), 577 (1.77), 584 (1.61), 596 (1.64), 632 (1.42), 634 (1.54), 636 (1.94), 682 (1.75). At q = (1/2, 1/4, 1/4), which stands for 50.0% of the zone: 117 (2.51), 118 (2.48), 144 (1.89), 153 (1.94), 154 (2.02), 159 (1.99), 166 (1.97), 167 (2.00), 178 (2.00), 182 (1.95), 186 (2.05), 196 (1.82), 472 (1.87), 480 (1.80), 484 (1.81), 488 (1.76), 575 (1.83), 615 (1.54), 617 (1.54), 645 (1.50), 649 (1.56), 651 (1.64), 653 (1.60), 660 (1.80). Here q is in the reciprocal axes of the conventional cell.", "In DFT the crystal is stable at the wavevectors that were calculated, near the volume that zero-point motion gives it, and hasn't been tested elsewhere. The electrons are smeared by 0.25 eV, which can hide an instability that comes from states near the Fermi level. The crystal is stable throughout the zone in the learned potentials PET-OMAD, PET-MAD and PET-OMat, on structures that the potentials relaxed and DFT didn't. Left out are defects, melting and other changes of phase, and any anharmonicity beyond the modes' shift with strain."], "on_the_method": {"caveats": ["The wavevectors were chosen by the learned potentials PET-OMAD and PET-MAD, which give 6.7 and 6.3 × 10⁻⁶/K for the mean coefficient, on structures that the potentials relaxed and DFT didn't. In our tests such a set typically missed a denser one's mean coefficient by 1%, and one time in ten by 4%.", "For the upper half (576 cm⁻¹, 99% on B) those are 1.72 and 1.8. In our test, a finer set of wavevectors typically moved such a parameter by under 0.1, but by up to 0.4, and a frequency by up to 6%."]}}, "run_times": {"this_calculation": ["The learned potential PET-OMAD, relaxation, and quasi-harmonic phonons in supercells (8-atom unit cell): 92 s on 4 vCPUs (AMD EPYC).", "The learned potential PET-MAD, relaxation, and quasi-harmonic phonons in supercells (8-atom unit cell): 2.1 min on 4 vCPUs (AMD EPYC).", "The learned potential PET-OMat, relaxation, and quasi-harmonic phonons in supercells (8-atom unit cell): 94 s on 4 vCPUs (AMD EPYC).", "r²SCAN single point, 12 runs (8 atoms, 1,024 k-points): 15 to 32 s each on 4 vCPUs, summing to 4.2 min.", "r²SCAN single point, 40 runs (32 atoms): from 19 s (90 k-points) to 70 s (96 k-points) on 16 vCPUs, summing to 24 min.", "Together these used 7.1 vCPU-hours."]}}